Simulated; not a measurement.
{"formula": "WB2", "space_group": "P6_3/mmc", "property": "relaxed structure and ground state", "method": {"name": "HSEsol", "program": "dft", "in_general": "The crystal is relaxed with density functional theory in a plane-wave PAW code, using HSEsol, a hybrid of PBEsol with a quarter of exact exchange at short range, with spin. DFT starts from a learned potential's guess (PET-MAD or PET-OMat) where that lies near the starting structure, and from the starting structure too where the guess goes far. A few collinear magnetic orders are tried wherever a moment survives, and the relaxation keeps the starting symmetry unless such an order lowers it. All this is at 0 K, for perfectly ordered crystals, without zero-point energy, spin–orbit coupling, a Hubbard U or long-range dispersion forces. Here r²SCAN relaxes each crystal first and searches its magnetic orders. HSEsol then relaxes it again on a coarser k-mesh, and its energy is corrected to the usual mesh by the change that r²SCAN shows between the two. In HSE06, where we tested it, that leaves an error of about 2 meV per atom in an insulator, and up to 20 in a metal. Where both functionals give a crystal no moments and a gap of over 0.15 eV, and r²SCAN shows that the coarser mesh displaces its structure, that is corrected in the same way.", "caveats": ["HSEsol keeps HSE06's screening length, which HSE06's authors chose partly by its agreement with 13 solids' measured band gaps.", "This compound was long called W₂B₅, but is now known to be W₂B₄."]}, "notes": ["HSEsol began from r²SCAN's result, and ran on a coarser k-mesh. Its energy is corrected to the usual mesh by the change that r²SCAN shows between the two, which in a metal leaves it uncertain by 5 to 20 meV per atom."], "values": {"volume_Å3_per_atom": 8.95, "density_g_per_cm3": 12.71, "formation_energy_eV_per_atom": -0.366, "band_gap_eV": 0.0, "magnetic_order": "none"}, "structure": {"cell": {"a": 2.995, "c": 13.821}, "sites": [["W", "4f", "1/3", "2/3", 0.6362], ["B", "2b", 0, 0, 0.25], ["B", "2c", "1/3", "2/3", 0.25], ["B", "4f", "1/3", "2/3", 0.0239]], "relaxed_in": "HSEsol", "starting_structure": "a calculated one from the Materials Project", "before_relaxation": {"space_group": "P6_3/mmc", "cell": {"a": 3.015, "c": 13.957}, "sites": [["W", "4f", "1/3", "2/3", 0.6356], ["B", "2b", 0, 0, 0.25], ["B", "2c", "1/3", "2/3", 0.25], ["B", "4f", "1/3", "2/3", 0.0233]]}}, "measured": ["Measured at an unlisted temperature: a = 2.983 Å and c = 13.879 Å (Arkiv foer Kemi 30, 115, 1969; COD 1510852). The relaxed volume is 0.4% larger. In the measured cell, the relaxed fractional coordinates put every atom within 0.02 Å of its measured place."], "notes_on_the_results": {"notes": ["Relaxed WB₂: space group P6_3/mmc, 12 atoms in the primitive cell, 8.95 Å³ per atom, 12.71 g/cm³", "Neighbours: W has 10 B (1 at 2.21, 3 at 2.32 and 6 at 2.34 Å) and 7 W (6 at 3.00 and 1 at 3.14 Å). B1 has 3 B at 1.73 Å and 6 W at 2.34 Å. B2 has 3 B at 1.73 Å and 6 W at 2.34 Å. B3 has 3 B at 1.85 Å and 4 W (1 at 2.21 and 3 at 2.32 Å).", "Formation energy: −0.366 eV per atom, from bcc W (space group Im-3m) and α-rhombohedral B (space group R-3m).", "Magnetism: no moments. No lower state with moments came from a search in r²SCAN, or from a start with high spins in HSEsol.", "r²SCAN had relaxed the crystal to 9.13 Å³ per atom.", "Band gap (HSEsol): none, so it is a metal."]}, "run_times": {"this_calculation": ["The learned potential PET-MAD, first guess at the structure, which DFT may not use (12 atoms): 14 s on 4 vCPUs (Intel Xeon).", "r²SCAN single point, 7 runs (12 atoms): from 3 s (128 k-points) to 8 s (1,156 k-points) on 4 vCPUs (AMD EPYC), summing to 39 s.", "r²SCAN relaxation, 2 runs (12 atoms): 5 s (1,024 k-points, 5 steps) and 10 s (432 k-points, 6 steps) on 16 vCPUs.", "HSEsol single point, 3 runs (12 atoms, 128 k-points): from 12 s to 58 s (spin-polarised) on 16 vCPUs, summing to 1.7 min.", "HSEsol relaxation (12 atoms, 128 k-points, 5 steps): 50 s on 16 vCPUs (AMD EPYC).", "Together these used 48 vCPU-minutes."]}}